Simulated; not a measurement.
{"formula": "IrPd3", "space_group": "I4/mmm", "property": "Mössbauer parameters", "of": {"nucleus": "193Ir"}, "method": {"name": "r²SCAN", "program": "dft", "known_error": "These runs use's own PAW data, which differ from the ground state's."}, "notes": ["Spin–orbit coupling is left out, which can move the gradients at and beside Ir. In our tests it moved some heavy elements' by next to nothing, and Bi's in Bi₂Se₃ by over half."], "caution": "The crystal's structure or ground state is in some doubt; see the notes after the results.", "values": {"sites": {"Ir": {"isomer_shift_mm_per_s": -0.16, "quadrupole_splitting_mm_per_s": 0.91, "Vzz_1e21_V_per_m2": 5.88, "asymmetry": 0, "Vzz_axis": "along c"}}}, "structure": {"cell": {"a": 3.906, "c": 7.675}, "sites": [["Ir", "2a", 0, 0, 0], ["Pd", "2b", 0, 0, 0.5], ["Pd", "4d", 0, 0.5, 0.25]], "relaxed_in": "r²SCAN", "starting_structure": "a calculated one from the Materials Project"}, "ground_state": {"method": "r²SCAN", "program": "dft", "energy_above_hull_meV_per_atom": 153, "magnetic_order": "none"}, "notes_on_the_results": {"notes": ["The parameters are for atoms at rest. Velocities are for the γ ray of 73 keV. The splitting has the sign of eQVzz, for the ground level's tabulated quadrupole moment Q of +751 mb (Stone, IAEA, INDC(NDS)-0833, 2021).", "By Löwdin's projections in the DFT code, Ir's d orbitals hold 7.92 electrons, and dxy + dx²−y² − (dxz + dyz)/2 − dz² is +0.11, with z along the axis of Vzz. These counts move charge from anions to cations, so they compare only between sites with like neighbours, and to about 0.03 electron. A positive imbalance makes Vzz more positive, but uneven p orbitals, which aren't counted, often outweigh it.", "The isomer shift is against Ir metal, from the density at the nucleus by a straight line that is fitted to the measured shifts of 7 sites. So few sites make the known error itself unsure, and five of them are complex ions, which we calculated in salts of our own choice.", "The remaining notes are on the crystal's structure and ground state.", "Learned potentials relaxed some other structures of this formula and put them higher, and DFT didn't calculate them, so one may still be lower."]}, "run_times": {"this_property": ["r²SCAN single point with electric field gradients (4 atoms, 18,000 k-points): 46 s on 4 vCPUs (Intel Xeon).", "r²SCAN single point with electric field gradients on a coarser k-mesh as a check (4 atoms, 6,615 k-points): 31 s on 4 vCPUs (Intel Xeon).", "r²SCAN single point (4 atoms, 3,456 k-points): 41 s on 4 vCPUs (Intel Xeon).", "Together these used 7.9 vCPU-minutes."]}}